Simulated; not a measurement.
{"formula": "GaAtBr", "space_group": "P1", "property": "refractive index and optical absorption", "method": {"name": "r²SCAN with spin–orbit coupling, by independent particles, with the shift that would give HSE06's gap without the coupling, and without excitons, local fields or phonons", "program": "dft", "known_error": "In our tests it missed 15 measured gaps of compounds of Tl, Pb or Bi by 0.4 eV on average, mostly too low, and eight refractive indices were 4% too high."}, "notes": ["Each transition is smeared by 0.1 eV, which limits how well an onset is placed.", "Local fields would lower the index and the absorption most for light polarised perpendicular to its chains.", "The remaining notes are on the crystal's structure and ground state.", "Nearly all the compounds of At from which the hull is built are copies of like elements' compounds, so a missing competing phase is likelier than usual.", "Spin–orbit coupling, left out unless a result names it, is strong in At. In our r²SCAN tests it raised four astatides' formation energies by 0.2 eV per At atom, lowered KAtF₄'s by as much, and narrowed the astatides' gaps by up to 0.9 eV.", "The gap in r²SCAN+rVV10 is typically 20 to 30% too narrow, by our tests.", "With spin–orbit coupling a gap in r²SCAN+rVV10 is usually too narrow, so it needn't be nearer the real one than the gap without."], "caution": "Some of these results are doubtful; see the notes after them.", "values": {"refractive_index_at_long_wavelengths": 2.25, "electronic_permittivity": 5.05, "refractive_index_at_589_nm": 2.59, "refractive_index_at_589_nm_by_polarisation": {"at 39° from b": 2.39, "at 37° from c": 2.66, "at 29° from a": 2.71}, "birefringence_at_long_wavelengths": 0.199, "birefringence_at_589_nm": 0.319, "abbe_number": null, "onset_of_direct_absorption_at_1_per_μm_eV": 1.98, "onset_above_band_gap_eV": 0.18, "onset_of_direct_absorption_at_10_per_μm_eV": 2.53, "direct_absorption_at_589_nm_per_μm": 2.2, "efficiency_of_an_ideal_solar_cell_0.5_μm_thick_by_direct_absorption_percent": 22.2}, "structure": {"cell": {"a": 5.268, "b": 6.643, "c": 6.836, "alpha": 81.79, "beta": 82.7, "gamma": 82.27}, "sites": [["Ga", "1a", 0, 0, 0], ["Ga", "1a", 0.3281, 0.147, 0.1321], ["At", "1a", 0.1394, 0.7257, 0.7577], ["At", "1a", 0.6667, 0.84, 0.3075], ["Br", "1a", 0.22, 0.3824, 0.3585], ["Br", "1a", 0.6653, 0.2678, 0.8627]], "relaxed_in": "r²SCAN+rVV10", "starting_structure": "a guess, made by putting other elements into another crystal's structure, with its cell estimated from like compounds, by learned potentials and a fit to DFT's volumes"}, "ground_state": {"method": "r²SCAN+rVV10", "program": "dft", "energy_above_hull_meV_per_atom": 14, "magnetic_order": "none"}, "notes_on_the_results": {"notes": ["Every transition is moved up by 0.48 eV, which without the coupling would make the least direct gap 2.47 eV, as in HSE06. The coupling narrows r²SCAN's least direct gap by 0.65 eV, to 1.34 eV, which the shift makes 1.82 eV. It narrows r²SCAN's band gap by 0.57 eV, and the same change turns the 2.37 eV in HSE06 into 1.80 eV.", "Some polarisation reaches 1 per μm at 1.84 eV, and at 2.27 eV all of them do, a spread of 0.42 eV. The first polarisation lies at 29° from a and the last at 30° from b, 82° apart.", "Up to 9 eV, the mean ε₂, smoothed by 0.1 eV, has peaks of 4.6 at 5.2 eV and 4.5 at 6.9 eV.", "Light of 589 nm lies above the direct gap, so the index there is the real part of a complex one, which we haven't tested and which can change fast with the wavelength. The mean index rises by 0.1851 from 656 to 486 nm, for an Abbe number of 8.6, which doesn't count, since the crystal absorbs at or near those wavelengths.", "Sunlight (AM1.5G) offers 19.7 mA/cm² above the band gap of 1.80 eV, of which a film 500 nm thick on a mirror, with no reflection at its front, absorbs 16.2. With only the radiative loss of a perfect absorber with that gap, a film's efficiency would be 22.2%.", "Without the coupling, by the same functional and shift, absorption would reach 1 per μm at 2.48 eV, which is 0.11 eV above its band gap of 2.37 eV; the spread between polarisations would be 0.41 eV; the index at 589 nm would be 2.38; a film's efficiency would be 11.9%."]}, "run_times": {"this_property": ["r²SCAN single point, 2 runs (6 atoms): 10 s (45 k-points) and 25 s (175 k-points) on 4 vCPUs (AMD EPYC).", "r²SCAN single point with band energies (6 atoms, 45 k-points, bands at 156 k-points): 16 s on 16 vCPUs (Intel Xeon).", "r²SCAN single point with band energies, 2 runs (6 atoms, 45 k-points): 13 s (bands at 30 k-points) and 23 s (bands at 74 k-points) on 4 vCPUs (AMD EPYC).", "HSE06 single point with band energies (6 atoms, 45 k-points, bands at 9 k-points): 61 s on 16 vCPUs (Intel Xeon).", "r²SCAN+SOC single point with band energies (6 atoms, 45 k-points, with a search for the band edges over many further k-points): 6.6 min on 16 vCPUs (Intel Xeon).", "r²SCAN+SOC single point with independent-particle optics (6 atoms, 108 k-points, 864-point k-mesh for the optics, 80 empty bands): 25 min on 16 vCPUs (Intel Xeon).", "r²SCAN single point with independent-particle optics (6 atoms, 108 k-points, 864-point k-mesh for the optics, 40 empty bands): 4.0 min on 16 vCPUs (Intel Xeon).", "r²SCAN single point with independent-particle optics (6 atoms, 80 k-points, 40 empty bands, k·p interpolation between the k-points): 5.4 min on 4 vCPUs (AMD EPYC).", "Together these used 10 vCPU-hours."]}}